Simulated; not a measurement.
{"formula": "AcPO", "space_group": "Cmcm", "property": "band gap", "method": {"name": "HSE06, without phonons or spin–orbit coupling, but for the values that name the coupling", "program": "dft", "known_error": "In our tests HSE06 closed several narrow gaps, of up to 0.3 eV, and an optical one of 0.75 eV. A zero can also be false where the real crystal has a lower symmetry."}, "notes": ["The calculation keeps the crystal's symmetry, so it could miss a gap that needs orbitals or charges to order, or atoms to pair."], "values": {"band_gap_eV": 0.0, "band_gap_with_spin_orbit_eV": 0.0}, "structure": {"cell": {"a": 4.281, "b": 14.345, "c": 4.083}, "sites": [["Ac", "4c", 0, 0.1595, 0.25], ["P", "4c", 0, 0.4637, 0.25], ["O", "4c", 0, 0.7456, 0.25]], "relaxed_in": "r²SCAN", "starting_structure": "a calculated one from the Alexandria database"}, "ground_state": {"method": "r²SCAN", "program": "dft", "energy_above_hull_meV_per_atom": 33, "band_gap_eV": 0.0, "band_gap_with_spin_orbit_eV": 0.0, "magnetic_order": "none"}, "notes_on_the_results": {"notes": ["When HSE06 is made self-consistent with spin–orbit coupling, there is still no gap."]}, "run_times": {"this_property": ["HSE06 single point with band energies (6 atoms, 189 k-points, bands at 9 k-points): 14 s on 16 vCPUs (AMD EPYC).", "r²SCAN+SOC single point with band energies (6 atoms, 224 k-points, with a search for the band edges over many further k-points): 2.4 min on 16 vCPUs (Intel Xeon).", "HSE06+SOC single point with band energies (6 atoms, 189 k-points, bands at 4 k-points): 3.0 h on 16 vCPUs (AMD EPYC).", "Together these used 49 vCPU-hours."]}}